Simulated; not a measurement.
{"formula": "Cu2FeAl", "space_group": "P4/mmm", "property": "electric field gradients and quadrupole couplings", "method": {"name": "r²SCAN", "program": "dft", "known_error": "In our tests on 74 crystals, none a known magnet or with a U, 83 quadrupole couplings lay typically 10% from the measured ones, but small ones can be far off, and in four salts with nearly degenerate d orbitals Fe's Mössbauer splittings were mostly 1.6 to 3 times too large."}, "notes": ["The gradients are for atoms at rest. Vzz is the tensor's principal value of largest size. A coupling is the size of eQVzz/h, for the isotope's tabulated quadrupole moment Q (Stone, IAEA, INDC(NDS)-0833, 2021).", "The gradients are those of the magnetic state, whose order, uneven filling of the orbitals or slight distortion can give a site a gradient or an asymmetry that the structure's symmetry forbids. Where it makes a site's atoms differ, the largest is given. An NQR line leaves out the hyperfine field of that order, which would split it.", "The remaining notes are on the crystal's structure and ground state.", "r²SCAN puts the magnetic metals Cr, Fe and Co too low in energy beside many of their compounds, so one that has been made can seem unstable, most of all where that element is among its competing phases.", "r²SCAN can give a metal moments that are too large, or that the real one lacks, and can choose the wrong order."], "caution": "Some of these results are doubtful; see the notes after them.", "values": {"sites": {"Cu": {"Vzz_1e21_V_per_m2": 3.36, "asymmetry": 0.73, "Vzz_axis": "at right angles to c", "isotope": "63Cu", "quadrupole_coupling_size_MHz": 17.9, "highest_NQR_line_MHz": 9.69}, "Fe": {"Vzz_1e21_V_per_m2": 2.54, "asymmetry": 0.0}, "Al": {"Vzz_1e21_V_per_m2": 1.57, "asymmetry": 0.0, "isotope": "27Al", "quadrupole_coupling_size_MHz": 5.57, "highest_NQR_line_MHz": 1.67}}}, "structure": {"cell": {"a": 3.623, "c": 3.684}, "sites": [["Cu", "2e", 0, 0.5, 0.5], ["Fe", "1a", 0, 0, 0], ["Al", "1c", 0.5, 0.5, 0]], "relaxed_in": "r²SCAN", "starting_structure": "a calculated one from the Alexandria database"}, "ground_state": {"method": "r²SCAN", "program": "dft", "energy_above_hull_meV_per_atom": 86, "magnetic_order": "antiferromagnetic"}, "notes_on_the_results": {"notes": ["By Löwdin's projections, Cu's d orbitals hold 9.72 electrons, and dxy + dx²−y² − (dxz + dyz)/2 − dz² is −0.01, with z along the axis of Vzz. These counts move charge from anions to cations, so they compare only between sites with like neighbours, and to about 0.03 electron. A positive imbalance makes Vzz more positive, but uneven p orbitals, which aren't counted, often outweigh it.", "At Fe and Al, a coarser mesh of k-points may change the gradient by up to a quarter, or by 0.04 × 10²¹ V/m² where it is small."]}, "run_times": {"this_property": ["r²SCAN single point with electric field gradients, 2 runs (8 atoms, spin-polarised): 10 s (1,960 k-points) and 57 s (4,046 k-points) on 16 vCPUs.", "r²SCAN single point (8 atoms, 968 k-points, spin-polarised): 73 s on 4 vCPUs (Intel Xeon).", "Together these used 23 vCPU-minutes."]}}